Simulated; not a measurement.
{"formula": "C12H17NO3S", "space_group": "P-1", "property": "refractive index and optical absorption", "method": {"name": "r²SCAN+rVV10 by independent particles, moved to HSE06's gap, without excitons, local fields, phonons or spin–orbit coupling", "program": "dft", "known_error": "In our tests on three crystals of molecules or rare-gas atoms the refractive index was 6 to 9% too high, partly because their relaxed cells are denser than the measured ones."}, "notes": ["Local fields, which are strong in a molecule or a molecular ion, would lower the index most along its bonds, and can halve the birefringence, though they hardly changed a carbonate's.", "The onsets rest on HSE06's gap, which is too narrow in such crystals, and leave out excitons, which lower a real edge and so take back much of that error, or reverse it. In our two tests, that gap lay 0.3 and 0.4 eV above the measured edge of absorption.", "Coordinates of k are in the reciprocal axes of the conventional cell.", "The remaining notes are on the crystal's structure and ground state.", "In a crystal of molecules, the gap in r²SCAN+rVV10 was typically 35 to 45% narrower than by G₀W₀ in our tests."], "values": {"refractive_index_at_long_wavelengths": 1.68, "electronic_permittivity": 2.82, "refractive_index_at_589_nm": 1.71, "refractive_index_at_589_nm_by_polarisation": {"at 55° from b": 1.56, "at 21° from a": 1.75, "at 31° from c": 1.8}, "birefringence_at_long_wavelengths": 0.219, "birefringence_at_589_nm": 0.241, "abbe_number": 35, "onset_of_direct_absorption_at_1_per_μm_eV": 4.96, "onset_above_band_gap_eV": 0.03, "onset_of_direct_absorption_at_10_per_μm_eV": 5.68, "direct_absorption_at_589_nm_per_μm": 0, "efficiency_of_an_ideal_solar_cell_0.5_μm_thick_by_direct_absorption_percent": 0.0}, "structure": {"cell": {"a": 8.002, "b": 9.281, "c": 9.407, "alpha": 85.17, "beta": 72.47, "gamma": 64.83}, "sites": [["C", "2i", -0.0007, 0.3884, 0.207], ["C", "2i", -0.0027, 0.799, 0.5449], ["C", "2i", 0.1389, 0.2641, 0.4043], ["C", "2i", 0.1379, 0.3562, 0.2796], ["C", "2i", 0.1367, 0.6744, 0.74], ["C", "2i", 0.1363, 0.7689, 0.6169], ["C", "2i", 0.1792, 0.1516, 0.7919], ["C", "2i", 0.2675, 0.92, 0.124], ["C", "2i", 0.3972, 0.0951, 0.7402], ["C", "2i", 0.454, 0.331, 0.6818], ["C", "2i", 0.4805, 0.8084, 0.0903], ["C", "2i", 0.4819, 0.5469, 0.2844], ["H", "2i", -0.0049, 0.8724, 0.4489], ["H", "2i", -0.0033, 0.4619, 0.1113], ["H", "2i", 0.1096, 0.2552, 0.7323], ["H", "2i", 0.1202, 0.1853, 0.9111], ["H", "2i", 0.143, 0.0554, 0.7727], ["H", "2i", 0.1807, 0.8684, 0.2047], ["H", "2i", 0.2459, 0.2435, 0.4612], ["H", "2i", 0.223, 0.9379, 0.0229], ["H", "2i", 0.2462, 0.4022, 0.2381], ["H", "2i", 0.2363, 0.0354, 0.1712], ["H", "2i", 0.2446, 0.8156, 0.5788], ["H", "2i", 0.3774, 0.5896, 0.2208], ["H", "2i", 0.4261, 0.5002, 0.3898], ["H", "2i", 0.4299, 0.1441, 0.9931], ["H", "2i", 0.4534, 0.0693, 0.6196], ["H", "2i", 0.4669, -0.0141, 0.7932], ["H", "2i", 0.5117, 0.6936, 0.0433], ["O", "2i", 0.2577, 0.5785, 0.975], ["O", "2i", 0.387, 0.7506, 0.8021], ["O", "2i", 0.4035, 0.3423, 0.5679], ["N", "2i", 0.4546, 0.2142, 0.7765], ["S", "2i", 0.322, 0.6248, 0.8244]], "relaxed_in": "r²SCAN+rVV10", "starting_structure": "a measured one from the Crystallography Open Database"}, "ground_state": {"method": "r²SCAN+rVV10", "program": "dft", "energy_above_hull_meV_per_atom": 169, "magnetic_order": "none"}, "notes_on_the_results": {"notes": ["Every transition is moved up by 0.97 eV, which makes the least direct gap 4.94 eV, as in HSE06. That is also its band gap, to within 0.02 eV.", "The transition across r²SCAN+rVV10's least direct gap, at a point near k = (0.07, −0.38, 0.21), is weak: its Kane energy 2|p|²/m is 0.05 eV, as a mean over polarisations. That is summed over the 2 transitions within about 0.03 eV of the lowest. The first transition at that point whose mean Kane energy is 1 eV or more lies 0.75 eV higher.", "Some polarisation reaches 1 per μm at 4.94 eV, and at 5.78 eV all of them do, a spread of 0.84 eV. The first polarisation lies at 55° from b and the last at 50° from b, 34° apart. In between, the strongest absorption falls back to 0.40 per μm, at 5.43 eV.", "Up to 12 eV, the mean ε₂, smoothed by 0.1 eV, has 5 peaks, of which the lowest in energy and the most prominent are 4.9 at 5.9 eV, 4.5 at 6.4 eV, 0.64 at 6.9 eV and 0.76 at 7.5 eV.", "The remaining notes are on the crystal's structure and ground state.", "Its volume ends 8% smaller than in the measured structure from which it began. The calculation leaves out thermal and zero-point expansion."]}, "run_times": {"this_property": ["HSE06 single point with band energies (68 atoms, 12 k-points, bands at 8 k-points): 38 s on 32 vCPUs (Intel Xeon).", "r²SCAN+rVV10 single point with independent-particle optics (68 atoms, 36 k-points, 248 bands, k·p interpolation between the k-points): 46 s on 16 vCPUs (AMD EPYC).", "r²SCAN+rVV10 single point with independent-particle optics (68 atoms, 36 k-points, 1 k-point for the optics, 99 empty bands): 28 s on 16 vCPUs (AMD EPYC).", "Together these used 40 vCPU-minutes."]}}